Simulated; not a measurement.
{"formula": "Zr2FeSi2", "space_group": "C2/m", "property": "magnetic moments under pressure", "method": {"name": "r²SCAN, from cells of slightly less and more volume with the shape and atoms relaxed, at 0 K", "program": "dft", "known_error": "In our tests of r²SCAN on three strongly magnetic metals, the net moment's fall with pressure was within 12% of the measured one in two of them, but three times too small in YFe₂, and in 29 crystals whose d ln m/d ln V was 1 or more, another meta-GGA found no magnetic order in half, and typically differed by a factor of two in the rest."}, "notes": ["The remaining notes are on the crystal's structure and ground state.", "r²SCAN puts the magnetic metals Cr, Fe and Co too low in energy beside many of their compounds, so one that has been made can seem unstable, most of all where that element is among its competing phases.", "r²SCAN can give a metal moments that are too large, or that the real one lacks, and can choose the wrong order."], "caution": "The crystal's structure or ground state is in some doubt; see the notes after the results.", "values": {"log_moment_slope_with_log_volume": 2.4, "hydrostatic_bulk_modulus_GPa": 146}, "structure": {"cell": {"a": 9.936, "b": 3.902, "c": 9.57, "beta": 118.5}, "sites": [["Zr", "4i", -0.0014, 0, 0.1746], ["Zr", "4i", 0.189, 0, 0.6013], ["Fe", "4i", 0.2808, 0, 0.1305], ["Si", "4i", 0.3553, 0, 0.9294], ["Si", "4i", 0.4864, 0, 0.6201]], "relaxed_in": "r²SCAN", "starting_structure": "a calculated one, made by putting other elements into a structure from the Materials Project or the Crystallography Open Database and relaxing it with the learned potential PET-OMat"}, "ground_state": {"method": "r²SCAN", "program": "dft", "energy_above_hull_meV_per_atom": 12, "magnetic_order": "antiferromagnetic"}, "notes_on_the_results": {"notes": ["With 2% less and more volume (steps of 0.02 in ln V), and the shape and atoms relaxed, in the same magnetic order, the pressure changes by +3.03 and −2.80 GPa, which is a bulk modulus of 146 GPa. Each 1% of volume changes a by 0.37%, b by 0.29% and c by 0.35%, and the angles too.", "The integral of the spin density's size, which is 0.50 μB per atom, changes by −5.00% when squeezed and by +4.59% when stretched, so d ln m/d ln V is 2.40.", "The remaining notes are on the crystal's structure and ground state.", "In its magnetic order, a distortion shifts atoms by up to 0.03 Å, which is averaged out in the structure that is given."]}, "run_times": {"this_property": ["r²SCAN relaxation in a fixed cell, 9 runs (40 atoms, 135 k-points, spin-polarised): from 1.9 min (4 steps) to 3.2 min (5 steps) on 16 vCPUs (AMD EPYC), summing to 23 min."]}}